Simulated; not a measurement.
{"formula": "PbSnBr4", "space_group": "C2/m", "property": "one free layer's structure and bands, and the energy to peel it off the crystal", "method": {"name": "r²SCAN+rVV10, with HSE06 for the gap that is marked so", "program": "dft", "known_error": "In our tests its exfoliation energies lay within the wide scatter of measurements for three crystals and 35% under the one measurement for a fourth, the gaps of 11 monolayers were on average a fifth narrower than tunnelling spectra give on a substrate (which itself narrows them), and the ionisation energies of three dichalcogenides were within 0.15 eV of the usual values on a substrate, so that with the narrow gaps their affinities came out 0.4 to 0.6 eV too large, while wide-gap BN's ionisation energy was 1.5 eV too small. Those tests were all without HSE06."}, "notes": ["X lies along the layer's a, and Y along its b.", "The layer's other figures leave out spin–orbit coupling.", "The shortest contact between the crystal's layers is Br–Br.", "The layer was relaxed with about 14 Å of vacuum between its images, keeping its symmetry, and wasn't tested for distortions or unstable vibrations. Its cell is converged to about 0.3% by its stress, with any steps made between relaxations in fixed cells.", "The space group and the ground state are the bulk crystal's, as are the sizes of the errors in the later notes, though their warnings about the method hold for the layer too.", "The remaining notes are on the crystal's structure and ground state.", "Without spin–orbit coupling, the gap in r²SCAN+rVV10 of a halide of Tl or Pb is typically about 10% too narrow.", "With spin–orbit coupling a gap in r²SCAN+rVV10 is usually too narrow, so it needn't be nearer the real one than the gap without."], "caution": "Some of these results are doubtful; see the notes after them.", "structure": {"free_layer": {"layer_group_in_its_standard_setting": "p2/m11", "cell": {"a": 4.337, "b": 7.509, "gamma": 90.0}, "columns": ["element", "x", "y", "height_Å"], "atoms": [["Pb", 0.0, 0.0, 0.0], ["Sn", 0.5, 0.5, 0.0], ["Br", 0.5, 0.171, -1.694], ["Br", 0.0, 0.6622, -1.679], ["Br", 0.0, 0.3378, 1.679], ["Br", 0.5, 0.829, 1.694]], "relaxed_in": "r²SCAN+rVV10"}, "bulk_crystal": {"cell": {"a": 14.687, "b": 4.35, "c": 7.53, "beta": 120.81}, "sites": [["Pb", "2a", 0, 0, 0], ["Sn", "2d", 0, 0.5, 0.5], ["Br", "4i", 0.1324, 0, 0.4701], ["Br", "4i", 0.3669, 0, 0.0381]], "relaxed_in": "r²SCAN+rVV10", "starting_structure": "a calculated one from the Alexandria database"}}, "values": {"exfoliation_energy_meV_per_Å2": 10.9, "exfoliation_energy_meV_per_atom": 60, "exfoliation_energy_from_a_better_stacking_meV_per_Å2": 11.1, "layer_band_gap_eV": 2.56, "layer_gap_is_direct": false, "layer_least_direct_gap_eV": 3.0, "layer_valence_top_at": "a point 0.7 of the way from Γ to X", "layer_conduction_bottom_at": "Γ", "layer_band_gap_hse06_eV": 3.02, "layer_band_gap_with_spin_orbit_eV": 2.25, "layer_ionisation_energy_eV": 6.65, "layer_electron_affinity_eV": 4.09, "layer_magnetic_order": "none", "layer_thickness_between_outermost_nuclei_Å": 3.39, "layer_strain_when_freed_percent": -0.3, "layer_spacing_in_the_crystal_Å": 6.31, "shortest_contact_between_layers_Å": 3.85}, "ground_state": {"method": "r²SCAN+rVV10", "program": "dft", "energy_above_hull_meV_per_atom": 48, "magnetic_order": "none"}, "notes_on_the_results": {"notes": ["By an estimate from runs of rigid layers, the crystal would gain 0.2 meV/Å² by sliding its layers to another stacking.", "Where the edges lie is less sure than the gap, since other valleys may come close.", "In HSE06, by the DFT code, at the same positions and without spin–orbit coupling, the layer's gap is 3.02 eV, indirect by 0.45 eV. The crystal's gap in HSE06 is 2.70 eV.", "In the DFT code's r²SCAN+rVV10, the layer's gap is 2.25 eV with spin–orbit coupling and 2.56 eV without."]}, "run_times": {"this_property": ["r²SCAN+rVV10 single point, 10 runs (6 atoms): from 8 s (12 k-points, cell with vacuum) to 13 s (18 k-points, cell with vacuum) on 4 vCPUs (Intel Xeon), summing to 1.8 min.", "r²SCAN+rVV10 relaxation in a fixed cell, 4 runs (6 atoms, 18 k-points, cell with vacuum, 4 steps): 17 to 27 s each on 4 vCPUs (Intel Xeon), summing to 90 s.", "r²SCAN+rVV10 single point with band energies, 4 runs (6 atoms, cell with vacuum): from 8 s (18 k-points, bands at 48 k-points) to 19 s (18 k-points, bands at 45 k-points) on 16 vCPUs (Intel Xeon), summing to 49 s.", "r²SCAN+rVV10 single point with band energies, 2 runs (6 atoms, bands at 20 k-points, cell with vacuum): 21 s (16 k-points) and 24 s (18 k-points) on 4 vCPUs (Intel Xeon).", "HSE06 single point with band energies (6 atoms, 18 k-points, bands at 3 k-points): 27 s on 32 vCPUs (Intel Xeon).", "HSE06 single point with band energies (6 atoms, 48 k-points, bands at 2 k-points): 17 s on 16 vCPUs (Intel Xeon).", "r²SCAN+rVV10+SOC single point with band energies, 2 runs (6 atoms, 12 k-points, cell with vacuum): 6 s (with a search for the band edges over many further k-points) and 14 s (bands at 13 k-points) on 16 vCPUs (Intel Xeon).", "Together these used 54 vCPU-minutes."]}}